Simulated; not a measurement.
{"formula": "C3H8AgN5O2", "space_group": "P2_1", "property": "electric field gradients and quadrupole couplings", "method": {"name": "r²SCAN+rVV10", "program": "dft", "known_error": "In our tests on 74 crystals, 83 quadrupole couplings of various elements lay typically 10% from the measured ones, and within 25% four times in five, though small ones can be far off."}, "notes": ["The gradients are for atoms at rest. Vzz is the tensor's principal value of largest size. A coupling is the size of eQVzz/h, for the isotope's tabulated quadrupole moment Q (Stone, IAEA, INDC(NDS)-0833, 2021). A site's number counts its element's sites in the structure's order.", "Our tests had no ²H, and no ¹⁴N in a molecule. Where water or a CH₃, NH₃ or NH₄ group turns, a measured coupling is an average, and can be far smaller.", "The remaining notes are on the crystal's structure and ground state.", "r²SCAN+rVV10 puts Cu's and Ag's filled d levels too high, so such a compound's gap is typically 0.6 to 1.1 eV too narrow, and can close."], "caution": "Some of these results are doubtful; see the notes after them.", "values": {"sites": {"Ag": {"Vzz_1e21_V_per_m2": -24.8, "asymmetry": 0.28}, "C1": {"Vzz_1e21_V_per_m2": 3.32, "asymmetry": 0.25}, "C2": {"Vzz_1e21_V_per_m2": -3.77, "asymmetry": 0.08}, "C3": {"Vzz_1e21_V_per_m2": 1.89, "asymmetry": 0.27}, "O1": {"Vzz_1e21_V_per_m2": -20.1, "asymmetry": 0.88, "isotope": "17O", "quadrupole_coupling_size_MHz": 12.5, "highest_NQR_line_MHz": 3.36}, "O2": {"Vzz_1e21_V_per_m2": -13.1, "asymmetry": 0.63, "isotope": "17O", "quadrupole_coupling_size_MHz": 8.13, "highest_NQR_line_MHz": 2.29}, "N1": {"Vzz_1e21_V_per_m2": -4.44, "asymmetry": 0.25, "Vzz_axis": "at 72° to the line to its nearest atom, an H", "isotope": "14N", "quadrupole_coupling_size_MHz": 2.19, "highest_NQR_line_MHz": 1.78}, "N2": {"Vzz_1e21_V_per_m2": -4.13, "asymmetry": 0.11, "Vzz_axis": "at 69° to the line to its nearest atom, an H", "isotope": "14N", "quadrupole_coupling_size_MHz": 2.04, "highest_NQR_line_MHz": 1.59}, "N3": {"Vzz_1e21_V_per_m2": -12.0, "asymmetry": 0.21, "Vzz_axis": "at 69° to its shortest bond (to O)", "isotope": "14N", "quadrupole_coupling_size_MHz": 5.91, "highest_NQR_line_MHz": 4.74}, "N4": {"Vzz_1e21_V_per_m2": -7.38, "asymmetry": 0.29, "Vzz_axis": "towards a neighbouring C", "isotope": "14N", "quadrupole_coupling_size_MHz": 3.65, "highest_NQR_line_MHz": 3.0}, "N5": {"Vzz_1e21_V_per_m2": -6.62, "asymmetry": 0.31, "Vzz_axis": "at 90° to the line to its nearest atom, an H", "isotope": "14N", "quadrupole_coupling_size_MHz": 3.27, "highest_NQR_line_MHz": 2.71}, "H1": {"Vzz_1e21_V_per_m2": 3.1, "asymmetry": 0.07, "isotope": "2H", "quadrupole_coupling_size_MHz": 0.214, "highest_NQR_line_MHz": 0.164}, "H2": {"Vzz_1e21_V_per_m2": 3.13, "asymmetry": 0.1, "isotope": "2H", "quadrupole_coupling_size_MHz": 0.217, "highest_NQR_line_MHz": 0.168}, "H3": {"Vzz_1e21_V_per_m2": 3.23, "asymmetry": 0.09, "isotope": "2H", "quadrupole_coupling_size_MHz": 0.223, "highest_NQR_line_MHz": 0.173}, "H4": {"Vzz_1e21_V_per_m2": 3.47, "asymmetry": 0.06, "isotope": "2H", "quadrupole_coupling_size_MHz": 0.24, "highest_NQR_line_MHz": 0.183}, "H5": {"Vzz_1e21_V_per_m2": 3.69, "asymmetry": 0.07, "isotope": "2H", "quadrupole_coupling_size_MHz": 0.255, "highest_NQR_line_MHz": 0.195}, "H6": {"Vzz_1e21_V_per_m2": 3.49, "asymmetry": 0.09, "isotope": "2H", "quadrupole_coupling_size_MHz": 0.241, "highest_NQR_line_MHz": 0.186}, "H7": {"Vzz_1e21_V_per_m2": 2.83, "asymmetry": 0.19, "isotope": "2H", "quadrupole_coupling_size_MHz": 0.195, "highest_NQR_line_MHz": 0.156}, "H8": {"Vzz_1e21_V_per_m2": 3.61, "asymmetry": 0.15, "isotope": "2H", "quadrupole_coupling_size_MHz": 0.25, "highest_NQR_line_MHz": 0.197}}}, "structure": {"cell": {"a": 3.551, "b": 11.623, "c": 8.718, "beta": 94.81}, "sites": [["Ag", "2a", 0.0295, 0.0014, 0.2982], ["C", "2a", 0.4, 0.9211, 0.8226], ["C", "2a", 0.4197, 0.5627, 0.3737], ["C", "2a", 0.4557, 0.5347, 0.2185], ["O", "2a", 0.2274, 0.7076, 0.146], ["O", "2a", 0.2694, 0.8532, 0.7206], ["N", "2a", 0.094, 0.3373, 0.608], ["N", "2a", 0.183, 0.1566, 0.19], ["N", "2a", 0.3621, 0.6105, 0.1082], ["N", "2a", 0.3829, 0.5954, 0.4976], ["N", "2a", 0.4206, 0.897, 0.9726], ["H", "2a", 0.004, 0.7224, 0.7971], ["H", "2a", 0.0086, 0.7708, 0.3306], ["H", "2a", 0.0167, 0.8327, 0.5039], ["H", "2a", 0.2256, 0.1497, 0.0765], ["H", "2a", 0.3767, 0.3248, 0.6081], ["H", "2a", 0.4282, 0.1844, 0.2466], ["H", "2a", 0.3236, 0.8215, 0.0163], ["H", "2a", 0.5454, 0.9551, 0.0468]], "relaxed_in": "r²SCAN+rVV10", "starting_structure": "a measured one from the Crystallography Open Database"}, "ground_state": {"method": "r²SCAN+rVV10", "program": "dft", "energy_above_hull_meV_per_atom": 240, "magnetic_order": "none"}, "notes_on_the_results": {"notes": ["By Löwdin's projections, N3's p orbital along the axis of Vzz holds 1.53 electrons, and the two across it 1.01 each on average; N4's p orbital along the axis of Vzz holds 1.49 electrons, and the two across it 1.15 each on average; N5's p orbital along the axis of Vzz holds 1.64 electrons, and the two across it 1.30 each on average. These counts move charge from anions to cations, so they compare only between sites with like neighbours, and to about 0.03 electron. In our tests such counts followed large changes of a gradient, but not always those of about 10%.", "Where the asymmetry is near 1, Vzz's sign and axis say little.", "The remaining notes are on the crystal's structure and ground state.", "Its volume ends 10% smaller and its cell's a ends 7% shorter than in the measured structure from which it began. The calculation leaves out thermal and zero-point expansion."]}, "run_times": {"this_property": ["r²SCAN+rVV10 single point with electric field gradients (38 atoms, 132 k-points): 19 s on 16 vCPUs (AMD EPYC).", "r²SCAN+rVV10 single point (38 atoms, 132 k-points): 29 s on 16 vCPUs (AMD EPYC).", "Together these used 13 vCPU-minutes."]}}